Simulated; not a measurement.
{"formula": "Ba4Zr3S10", "space_group": "I4/mmm", "property": "surface energy and band edges", "of": {"face": "(0 0 1)", "termination": "S, with Ba at 0.47 Å beneath it as cut"}, "method": {"name": "r²SCAN+rVV10 on a slab, with HSE06 for the band edges that are marked so", "program": "dft", "known_error": "In our tests on ten faces, ionisation energies were on average 0.4 eV off in HSE06 and 0.8 in r²SCAN, and up to 1.1 and 1.7 too low (MgO), and seven faces' affinities 0.3 and 0.4 eV off on average, and up to 0.9 and 1.2; the surface energy is untested."}, "notes": ["The cut breaks 8.0 Ba–S (3.09 Å) bonds per nm², for the two new faces together.", "The slab is bare and stoichiometric. A learned potential (PET-OMat) chose its cut and starting positions, from which r²SCAN+rVV10 relaxed it, with its middle held. A reconstruction may have been missed."], "caution": "The crystal's structure or ground state is in some doubt; see the notes after the results.", "values": {"surface_energy_J_per_m2": 0.46, "ionisation_energy_eV": 4.47, "electron_affinity_eV": 3.75, "ionisation_energy_hse06_eV": 4.77, "electron_affinity_hse06_eV": 3.58, "gap_at_face_eV": 0.73, "tensile_surface_stress_averaged_over_directions_N_per_m": 0.4, "outer_atoms_move_out_from_slab_middle_A": {"S": 0.01}}, "structure": {"cell": {"a": 5.001, "c": 35.61}, "sites": [["Ba", "4e", 0, 0, 0.3001], ["Ba", "4e", 0, 0, 0.4322], ["Zr", "2a", 0, 0, 0], ["Zr", "4e", 0, 0, 0.143], ["S", "4c", 0, 0.5, 0], ["S", "4e", 0, 0, 0.0705], ["S", "4e", 0, 0, 0.2132], ["S", "8g", 0, 0.5, 0.1392]], "relaxed_in": "r²SCAN+rVV10", "starting_structure": "a calculated one from the Materials Project", "slab": {"atoms": 34, "thickness_A": 35.6, "surface_cell": {"a": 5.0, "b": 5.0, "gamma": 90.0}}}, "ground_state": {"method": "r²SCAN+rVV10", "program": "dft", "energy_above_hull_meV_per_atom": 13, "magnetic_order": "none"}, "notes_on_the_results": {"notes": ["The remaining notes are on the crystal's structure and ground state.", "At its size, the gap in r²SCAN+rVV10 is typically 20 to 40% too narrow, by our tests, and can be under half the real one."]}, "run_times": {"this_property": ["The learned potential PET-OMat, first guess at the structure, which DFT may not use (17 atoms): 12 s on 4 vCPUs (AMD EPYC).", "The learned potential PET-OMat, screening and relaxations of candidate slabs, 4 runs: from 82 s (at most 128 atoms, 1 face) to 5.9 min (at most 128 atoms, 12 faces) on 16 vCPUs, summing to 17 min.", "r²SCAN+rVV10 relaxation in a fixed cell, 8 runs (cell with vacuum): from 14 s (34 atoms, 25 k-points, 3 steps) to 9.4 min (170 atoms, 6 k-points, 7 steps) on 16 vCPUs (AMD EPYC), summing to 26 min.", "r²SCAN+rVV10 single point, 3 runs (17 atoms): from 17 s (16 k-points, cell with vacuum) to 31 s (72 k-points) on 4 vCPUs (AMD EPYC), summing to 77 s.", "r²SCAN+rVV10 single point, 11 runs: from 18 s (34 atoms, 36 k-points, cell with vacuum) to 6.0 min (170 atoms, 6 k-points, cell with vacuum) on 16 vCPUs, summing to 27 min.", "r²SCAN+rVV10 single point with band energies, 4 runs (cell with vacuum): from 49 s (34 atoms, 36 k-points, bands at 17 k-points) to 9.8 min (170 atoms, 6 k-points, bands at 10 k-points) on 16 vCPUs (AMD EPYC), summing to 20 min.", "r²SCAN+rVV10 single point with band energies (17 atoms, 49 k-points, bands at 1 k-point): 17 s on 4 vCPUs (AMD EPYC).", "HSE06 single point with band energies, 2 runs (17 atoms, 49 k-points, bands at 1 k-point): 33 to 43 s each on 16 vCPUs (AMD EPYC).", "HSE06 single point (17 atoms, 16 k-points, cell with vacuum): 2.0 min on 16 vCPUs (AMD EPYC).", "HSE06 single point (85 atoms, 4 k-points, cell with vacuum): 1.8 h on 32 vCPUs (Intel Xeon).", "Together these used 83 vCPU-hours.", "These runs were for 4 cuts of its faces together."]}}